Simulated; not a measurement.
{"conductor": "MoP (WC type)", "space_group": "P-6m2 (187)", "shape": "a free-standing (0001) film with both faces ending in Mo", "atoms_in_the_bare_cut's_repeat": "Mo10P9", "cover_on_the_upper_face": "O", "nominal_thickness_nm_at_r²SCAN's_lattice": 3.02, "series": ["The (0001) films of MoP (WC type) with both faces ending in Mo, with O on the upper face", "Covers on the 3.02 nm (0001) film of MoP (WC type) with both faces ending in Mo"], "about": "The ballistic conductance counts the channels that are open along the current, with the atoms at rest. It's the most that this perfect periodic structure could pass, with ideal contacts, and isn't a resistivity: a real line conducts far less once it's longer than a mean free path, and roughness can scatter its surface's states most.", "method": "Plane-wave PAW DFT in VASP, in r²SCAN, PBEsol, RPBE and PBEsol+SOC, at 450 eV, with the datasets O, P and Mo_pv, about 13 Å of vacuum and no dipole correction. The structure is r²SCAN's, and in PBEsol and RPBE it's scaled evenly to that method's own bulk volume, without being relaxed again. PBEsol+SOC adds spin–orbit coupling to PBEsol's converged potential, without further self-consistency. The self-consistent run, which gives the work function, has a Gaussian smearing of 0.06 eV, and k-points that span 60 Å or more. In its fixed potential we took the bands and their slopes at 126 k-points in r²SCAN. Our own script then continued each level linearly across its cell of that mesh, found the chemical potential at 300 K, and averaged the number of open channels over the electrons' energies. The bulk's values are calculated likewise, along the same direction. The nominal thickness is that of a layer that holds the conductor's atoms at the bulk's mean volume for an atom. The adsorption energy is over the bare film and half of a molecule of O2, at 0 K and with no zero-point energy, so a negative one binds. 1 fΩ m² is 10⁻¹⁵ Ω m², and one quantum is 77.5 µS.", "structure_found_by": "It's a flat cut through the crystal. It keeps r²SCAN's bulk lattice along its plane, in the shortest repeat. PBEsol relaxed all its atoms, both as cut and from a shaken start with no symmetry. The shaken one ended no lower, to within 7 meV, so r²SCAN then relaxed the other. Longer repeats and other packings weren't searched, so it needn't be the lowest form, and a real film might reconstruct or break up. One O atom in each 2 of those repeats was then set on the upper face at 6 places in turn, and the whole film was shaken and relaxed in PBEsol. Those ended up to 1.08 eV apart, and r²SCAN relaxed the lowest, in any symmetry that it nearly had and that cost it no energy. It did the same for the next that was over 0.02 eV higher, and this is the lower of the two. Other coverages, other orders and starts beneath the face weren't tried. The cover has one atom in every 2 repeats of the bare film, or 5.5 per nm². It's perfectly ordered, so it changes the bands but scatters nothing. Its atoms lie 3.2 Å apart, in rows that are 5.6 Å apart and run at 60° to [11-20] and 30° to [1-100]. r²SCAN's relaxation has 0.1 eV of smearing, and k-points that span 40 Å or more. With those it also tried a start with parallel moments and one with mixed signs. No moment of 0.1 μB stayed that lowers the cell by 3 meV, so the final runs start with no spin.", "tests": "Our sums gave free electrons' exact conductance within 1% in one, two and three dimensions, but they can miscount at a node or a small gap, usually upwards, unless the mesh there is very fine. Several metals' bulk conductances are within about 1% of those that a second code, our DFT code, gave by another method, and CoSi's and CuAl2's within 3%. A finer mesh moved most tested bulks' by at most about 1%. In seven films, of Cu, Ru, Mo, NiAl, MoP, CoSi and NbAs, a cutoff of 600 eV, 5 Å more vacuum, denser k-points or a finer mesh for the bands moved r²SCAN's conductance by at most 1.1%, its excess energy by 0.4% and its work function by 0.03 eV (0.7%). ", "lab_check": "The conductance hasn't been checked against measurements. The work functions missed our check, on 24 clean faces of ten elements, in films of 1.5 nm or more, against Derry, Kern and Worth's recommended values (as arXiv:1902.07811 quotes them). On average r²SCAN's were 0.28 eV (5.9%) off, PBEsol's 0.20 eV (4.2%) and RPBE's 0.41 eV (8.7%), mostly too low, where our mark was 5%. Their changes between faces were 38 to 43% off, against a mark of 35%, though about 89% had the right sign.", "results": {"r²SCAN": {"ballistic_conductance_along": {"[11-20]": {"in_quanta_of_2e2_over_h_per_nm_of_width": 21.0, "per_area_of_the_cross_section_per_fOhm_m2": 0.538, "the_bulk's_per_fOhm_m2": 0.6, "over_the_bulk's": 0.897, "over_the_bare_film's": 0.941, "quanta_with_the_chemical_potential_shifted_by_eV": {"-0.2": 19.6, "-0.1": 21.2, "+0.1": 19.8, "+0.2": 19.3}, "conductivity_over_the_bulk's_if_all_states_had_one_lifetime": 0.633}, "[1-100]": {"in_quanta_of_2e2_over_h_per_nm_of_width": 21.4, "per_area_of_the_cross_section_per_fOhm_m2": 0.548, "the_bulk's_per_fOhm_m2": 0.593, "over_the_bulk's": 0.924, "over_the_bare_film's": 0.945, "quanta_with_the_chemical_potential_shifted_by_eV": {"-0.2": 21.1, "-0.1": 21.8, "+0.1": 20.4, "+0.2": 20.0}, "conductivity_over_the_bulk's_if_all_states_had_one_lifetime": 0.669}}, "density_of_states_at_the_chemical_potential_per_eV_and_atom_of_the_conductor": 0.456, "the_bulk's_density_of_states": 0.369, "mean_of_the_two_faces'_work_functions_eV": 4.49, "adsorption_energy_eV_per_atom": -4.3}, "PBEsol": {"lengths_scaled_by": 0.993, "ballistic_conductance_along": {"[11-20]": {"in_quanta_of_2e2_over_h_per_nm_of_width": 21.9, "per_area_of_the_cross_section_per_fOhm_m2": 0.566, "the_bulk's_per_fOhm_m2": 0.628, "over_the_bulk's": 0.902, "over_the_bare_film's": 0.912, "quanta_with_the_chemical_potential_shifted_by_eV": {"-0.2": 20.5, "-0.1": 21.7, "+0.1": 20.7, "+0.2": 20.0}, "conductivity_over_the_bulk's_if_all_states_had_one_lifetime": 0.623}, "[1-100]": {"in_quanta_of_2e2_over_h_per_nm_of_width": 22.3, "per_area_of_the_cross_section_per_fOhm_m2": 0.577, "the_bulk's_per_fOhm_m2": 0.62, "over_the_bulk's": 0.931, "over_the_bare_film's": 0.919, "quanta_with_the_chemical_potential_shifted_by_eV": {"-0.2": 22.3, "-0.1": 22.5, "+0.1": 21.3, "+0.2": 20.6}, "conductivity_over_the_bulk's_if_all_states_had_one_lifetime": 0.655}}, "density_of_states_at_the_chemical_potential_per_eV_and_atom_of_the_conductor": 0.49, "the_bulk's_density_of_states": 0.384, "mean_of_the_two_faces'_work_functions_eV": 4.51, "adsorption_energy_eV_per_atom": -4.37}, "RPBE": {"lengths_scaled_by": 1.0061, "ballistic_conductance_along": {"[11-20]": {"in_quanta_of_2e2_over_h_per_nm_of_width": 21.3, "per_area_of_the_cross_section_per_fOhm_m2": 0.543, "the_bulk's_per_fOhm_m2": 0.604, "over_the_bulk's": 0.899, "over_the_bare_film's": 0.914, "quanta_with_the_chemical_potential_shifted_by_eV": {"-0.2": 20.3, "-0.1": 21.3, "+0.1": 20.1, "+0.2": 19.6}, "conductivity_over_the_bulk's_if_all_states_had_one_lifetime": 0.625}, "[1-100]": {"in_quanta_of_2e2_over_h_per_nm_of_width": 21.8, "per_area_of_the_cross_section_per_fOhm_m2": 0.556, "the_bulk's_per_fOhm_m2": 0.597, "over_the_bulk's": 0.931, "over_the_bare_film's": 0.923, "quanta_with_the_chemical_potential_shifted_by_eV": {"-0.2": 21.9, "-0.1": 22.1, "+0.1": 20.8, "+0.2": 20.2}, "conductivity_over_the_bulk's_if_all_states_had_one_lifetime": 0.661}}, "density_of_states_at_the_chemical_potential_per_eV_and_atom_of_the_conductor": 0.514, "the_bulk's_density_of_states": 0.408, "mean_of_the_two_faces'_work_functions_eV": 4.28, "adsorption_energy_eV_per_atom": -3.82}, "PBEsol+SOC": {"lengths_scaled_by": 0.993, "ballistic_conductance_along": {"[11-20]": {"in_quanta_of_2e2_over_h_per_nm_of_width": 21.5, "per_area_of_the_cross_section_per_fOhm_m2": 0.556, "the_bulk's_per_fOhm_m2": 0.627, "over_the_bulk's": 0.885, "over_the_bare_film's": 0.902, "quanta_with_the_chemical_potential_shifted_by_eV": {"-0.2": 20.3, "-0.1": 21.4, "+0.1": 20.4, "+0.2": 19.7}, "conductivity_over_the_bulk's_if_all_states_had_one_lifetime": 0.6}, "[1-100]": {"in_quanta_of_2e2_over_h_per_nm_of_width": 22.1, "per_area_of_the_cross_section_per_fOhm_m2": 0.57, "the_bulk's_per_fOhm_m2": 0.619, "over_the_bulk's": 0.92, "over_the_bare_film's": 0.917, "quanta_with_the_chemical_potential_shifted_by_eV": {"-0.2": 22.0, "-0.1": 22.4, "+0.1": 21.0, "+0.2": 20.5}, "conductivity_over_the_bulk's_if_all_states_had_one_lifetime": 0.641}}, "density_of_states_at_the_chemical_potential_per_eV_and_atom_of_the_conductor": 0.489, "the_bulk's_density_of_states": 0.385}}, "agreement_on_the_conductance_per_area": {"[11-20]": {"range_across_methods_as_percent_of_their_mean": 5, "it_is": "below the bulk's in every method"}, "[1-100]": {"range_across_methods_as_percent_of_their_mean": 5, "it_is": "below the bulk's in every method"}}, "inside_the_film": {"about": "In r²SCAN. The shares of the conductance along [11-20] weigh each state by its projections on the atoms' spheres, which favour d orbitals.", "layers": 19, "spacings_of_the_top_layers_in_the_bulk_and_here_A": [[1.59, 1.481], [1.59, 1.651], [1.59, 1.58]], "the_cover": {"atoms_per_nm2": 5.5, "height_over_the_conductor's_highest_atom_A": 1.08, "bonds_within_1.25_times_its_shortest_A": {"Mo": [2.01, 2.15, 2.15]}, "percent_of_the_conductance": 0.4}, "percent_of_the_conductance_by_layer_from_the_top": [["Mo2", 8.8], ["P2", 0.2], ["Mo2", 10.6], ["P2", 0.4], ["Mo2", 9.1], ["P2", 0.5], ["Mo2", 9.0], ["P2", 0.5], ["Mo2", 8.8], ["P2", 0.5], ["Mo2", 8.7], ["P2", 0.5], ["Mo2", 8.5], ["P2", 0.5], ["Mo2", 8.9], ["P2", 0.5], ["Mo2", 12.0], ["P2", 0.4], ["Mo2", 11.1]], "surface_states": {"about": "States with over three quarters of their weight within 5 Å of the outermost atoms. We haven't tested which of them are topological.", "percent_of_the_conductance": 9, "percent_of_the_atoms_that_lie_there": 38}}, "structure_in_r²SCAN": {"repeat_A": [[4.8539, 2.8024, 0.0], [-1.618, 2.8024, 0.0]], "currents'_directions": {"[11-20]": [1.0, 0.0, 0.0], "[1-100]": [0.0, -1.0, 0.0]}, "atoms_A": [["Mo", -0.001, 0.01, 7.569], ["P", 1.617, 0.944, 8.961], ["Mo", -0.001, 0.01, 10.646], ["P", 1.617, 0.944, 12.223], ["Mo", -0.001, 0.01, 13.834], ["P", 1.617, 0.944, 15.428], ["Mo", -0.001, 0.01, 17.02], ["P", 1.616, 0.944, 18.615], ["Mo", -0.002, 0.009, 20.202], ["P", 1.616, 0.944, 21.792], ["Mo", -0.002, 0.009, 23.383], ["P", 1.615, 0.943, 24.969], ["Mo", -0.002, 0.01, 26.564], ["P", 1.616, 0.944, 28.156], ["Mo", -0.003, 0.009, 29.746], ["P", 1.605, 0.937, 31.358], ["Mo", -0.037, -0.011, 32.944], ["P", 1.615, 0.943, 34.465], ["Mo", 0.113, 0.076, 36.083], ["Mo", 1.616, 2.812, 7.569], ["P", 3.234, 3.746, 8.96], ["Mo", 1.617, 2.812, 10.647], ["P", 3.235, 3.746, 12.223], ["Mo", 1.617, 2.812, 13.834], ["P", 3.234, 3.746, 15.429], ["Mo", 1.616, 2.812, 17.02], ["P", 3.234, 3.746, 18.615], ["Mo", 1.616, 2.812, 20.202], ["P", 3.234, 3.746, 21.792], ["Mo", 1.616, 2.812, 23.383], ["P", 3.233, 3.746, 24.97], ["Mo", 1.614, 2.811, 26.564], ["P", 3.231, 3.744, 28.152], ["Mo", 1.614, 2.811, 29.749], ["P", 3.243, 3.751, 31.35], ["Mo", 1.644, 2.828, 32.924], ["P", 3.24, 3.749, 34.705], ["Mo", 1.525, 2.759, 36.05], ["O", 1.578, 0.921, 37.16]]}, "run_times": ["r²SCAN relaxation of a bulk crystal, in VASP, 4 runs (1 to 2 atoms): 13 to 80 s each on 16 vCPUs (AMD EPYC).", "r²SCAN bands of a bulk crystal, in VASP (2 atoms): 307 s on 16 vCPUs (AMD EPYC).", "PBEsol relaxation of a bulk crystal, in VASP, 4 runs (1 to 2 atoms): 6 to 25 s each on 16 vCPUs (AMD EPYC).", "PBEsol bands of a bulk crystal, in VASP (2 atoms): 85 s on 16 vCPUs (Intel Xeon).", "RPBE relaxation of a bulk crystal, in VASP, 4 runs (1 to 2 atoms): 9 to 28 s each on 16 vCPUs (AMD EPYC).", "RPBE bands of a bulk crystal, in VASP (2 atoms): 112 s on 16 vCPUs (AMD EPYC).", "PBEsol bands with spin–orbit coupling of a bulk crystal, in VASP (2 atoms): 344 s on 16 vCPUs (AMD EPYC).", "PBEsol relaxation of a film, in VASP, 2 runs (19 atoms): 820 to 2,062 s each on 16 vCPUs (Intel Xeon).", "r²SCAN relaxation of a film, in VASP (19 atoms): 3,074 s on 16 vCPUs (AMD EPYC).", "r²SCAN single point of a film, in VASP, 3 runs (19 atoms): 1,459 to 2,418 s each on 16 vCPUs (AMD EPYC, Intel Xeon).", "r²SCAN bands of a film, in VASP (19 atoms): 1,739 s on 16 vCPUs (Intel Xeon).", "r²SCAN single point of a bulk crystal, in VASP, 2 runs (1 to 2 atoms): 17 to 59 s each on 16 vCPUs (AMD EPYC, Intel Xeon).", "PBEsol bands of a film, in VASP (19 atoms): 1,199 s on 16 vCPUs (AMD EPYC).", "PBEsol single point of a bulk crystal, in VASP, 2 runs (1 to 2 atoms): 12 to 16 s each on 16 vCPUs (AMD EPYC, Intel Xeon).", "RPBE bands of a film, in VASP (19 atoms): 858 s on 16 vCPUs (AMD EPYC).", "RPBE single point of a bulk crystal, in VASP, 2 runs (1 to 2 atoms): 9 to 16 s each on 16 vCPUs (AMD EPYC).", "PBEsol bands with spin–orbit coupling of a film, in VASP (19 atoms): 2,485 s on 16 vCPUs (AMD EPYC).", "PBEsol relaxation of a film, in VASP, 8 runs (39 atoms): 510 to 11,910 s each on 32 vCPUs (AMD EPYC, Intel Xeon).", "PBEsol relaxation of a film, in VASP, which ended unfinished (39 atoms): 9,850 s on 32 vCPUs (AMD EPYC).", "r²SCAN relaxation of a film, in VASP, 2 runs (39 atoms): 9,965 to 15,701 s each on 32 vCPUs (AMD EPYC).", "r²SCAN single point of a film, in VASP, 4 runs (39 atoms): 4,642 to 11,563 s each on 32 vCPUs (AMD EPYC, Intel Xeon).", "r²SCAN bands of a film, in VASP (39 atoms): 6,376 s on 32 vCPUs (AMD EPYC).", "r²SCAN relaxation of a molecule, in VASP, 2 runs (2 atoms): 24 to 63 s each on 16 vCPUs (AMD EPYC).", "r²SCAN single point of a molecule, in VASP (2 atoms): 34 s on 16 vCPUs (AMD EPYC).", "PBEsol bands of a film, in VASP (39 atoms): 5,346 s on 32 vCPUs (AMD EPYC).", "PBEsol single point of a film, in VASP (19 atoms): 956 s on 16 vCPUs (AMD EPYC).", "PBEsol relaxation of a molecule, in VASP, 2 runs (2 atoms): 14 to 30 s each on 16 vCPUs (AMD EPYC).", "PBEsol single point of a molecule, in VASP (2 atoms): 14 s on 16 vCPUs (AMD EPYC).", "RPBE bands of a film, in VASP (39 atoms): 3,851 s on 32 vCPUs (AMD EPYC).", "RPBE single point of a film, in VASP (19 atoms): 1,445 s on 16 vCPUs (AMD EPYC).", "RPBE relaxation of a molecule, in VASP, 2 runs (2 atoms): 17 to 28 s each on 16 vCPUs (AMD EPYC).", "RPBE single point of a molecule, in VASP (2 atoms): 13 s on 16 vCPUs (AMD EPYC).", "PBEsol bands with spin–orbit coupling of a film, in VASP (39 atoms): 11,471 s on 32 vCPUs (AMD EPYC)."]}